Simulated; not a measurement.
{"what": "the S 2p, Ga 2p, In 3d and O 1s XPS lines at a defect", "defect": "a vacancy of O", "passivant": "S", "place": "1.5 Å into the amorphous InGaZnO₄ from interface 1, amorphous InGaZnO₄ under amorphous Al₂O₃", "stack": "amorphous Al₂O₃ on amorphous InGaZnO₄", "series": ["XPS lines: the passivants of one O vacancy (at O117, a vacancy of O) in a stack of amorphous Al₂O₃ on amorphous InGaZnO₄, by the passivant", "XPS lines: S at the O vacancy of amorphous InGaZnO₄ in a stack of amorphous Al₂O₃ on amorphous InGaZnO₄, by its depth at interface 1, amorphous InGaZnO₄ under amorphous Al₂O₃"], "model": "The clean cell has 270 atoms and is 11.0 × 11.0 Å in the plane. It repeats 14 Å of amorphous InGaZnO₄ and 11 Å of amorphous Al₂O₃, with no vacuum. The periodic stack has 14 Å of amorphous InGaZnO₄ and 11 Å of amorphous Al₂O₃, with two abrupt interfaces and no hydrogen. Both glasses were melted and quenched together, with walls to keep their cations from mixing, on the learned potential NEP89, and then annealed on the learned potential PET-MAD, while a restraint kept the layers from polarising along the normal. This one was chosen from 8 that r²SCAN relaxed, by their energies, gaps, built-in fields and odd coordinations. r²SCAN aged it by keeping whichever of 630 local disturbances lowered it, and relaxed its atoms and its period at a fixed area. The disorder of so small a cell leaves a built-in field of about 0.4 V/nm in the amorphous InGaZnO₄, in r²SCAN. It is one model of many possible local structures.", "method": "XPS binding energies by ΔSCF in VASP 6.6.1, with plane waves to 420 eV and PAW potentials, in the screened hybrid HSE06, the meta-GGA r²SCAN and the GGA PBEsol, each self-consistent. A binding energy is the total energy with one core electron taken from one atom, less the ground state's, with the atoms held. The valence electrons relax about the hole. The hole is spherical and has no spin, and the other core electrons are frozen, so there are no multiplets, spin–orbit splittings, satellites or widths. The structures were relaxed beforehand in our DFT code's HSE06. The runs have the one k-point (¼, ¼, ¼). The electron leaves the cell, and the hole's periodic images are removed by this study's own solution of Komsa and Pasquarello's model, with the layers' calculated optical permittivities. That leaves a lone hole at its nearest interface, with the thick layer on each side going on for ever, and with any layer of under 8.5 Å between them as it is. No layer has free carriers. The defect has the lowest form that a search found near its site, from starts that were built by rule or proposed by learned potentials. It's named as it was built, and its bonds show what it became. Only a few of the added and near atoms have a hole. Most near ones were picked for a bond to an added atom or for the largest change of their potential in our DFT code, so they aren't typical. Each charge has the spin that a search for lower electronic states found in our DFT code, and keeps it with the hole. Of the charges that stayed at the defect, those given are up to three that HSE06 has lowest as the Fermi level crosses the upper half of the gap of amorphous InGaZnO₄, with the one at its top, and the neutral one of a bare O vacancy. None under −4 was tried, and those over +4 only for some impurities and added protons. The defect's own images are removed by that model too, with static permittivities, and its cell is lined up with the clean stack at the far atoms. The PAW files are Al_GW, Ga_d, In_d, O, S_GW and Zn. VASP's warning from BRMIX comes once, as a charged cell's run starts from neutral atoms' densities, and is harmless there. Where mixing didn't settle, a run went on by direct minimisation, and any error from FEXCP is that first try's.", "known_errors": "Against measurements, this study's HSE06 values (r²SCAN's at metals) were off on average by 0.32 eV (28.4%) in 55 shifts of atoms at interfaces or defects (with the right sign in 50 of the 51 of 0.3 eV or more), 0.33 eV (12.1%) in 16 shifts between layers (with the right sign in 16 of the 16 of 0.3 eV or more) and 0.42 eV (42% of a typical shift of 1 eV) in 38 lines counted from another element's or from a metal's Fermi level. Our marks are 25% with nine right signs in ten for each of the first two groups, and 0.5 eV for the third. By those, the first misses. Without GeO₂'s values, whose miss led us to change Ge's PAW file, the first group was 0.29 eV (26.6%) off, and the first misses. 49 more measured values have no calculated one. A measured peak's assignment to a bonding is itself often inferred, and some were measured on another shell, as Ga's and Ge's 3d. Of the shifts in the first two groups, Ga's 6 were 0.39 eV (55%) off, too small; In's 2 were 0.20 eV (41%) off, too small; O's 12 were 0.50 eV (32.1%) off. As a test of the frozen core, HSE06's shifts between gas molecules were set against all-electron ΔSCF in PySCF: S 2p was, on average over 2 shifts, 0.52 eV (7%) too large; Ga 2p was, on average over 2 shifts, 0.08 eV (5%) too large; In 3d was, in one shift, within 0.01 eV (1%); O 1s was, on average over 15 shifts, 0.02 eV (1%) off. In r²SCAN, a cell of twice the area moved six shifts in three clean stacks by up to 0.04 eV (4% of a shift of 1 eV), and a 4 × 4 mesh of k-points by up to 0.01. A shift between two layers includes this model's interface dipole. Its error can only be judged from the band offsets, which have the functional's own error too. In our DFT code's HSE06 its barrier for holes from amorphous InGaZnO₄ into amorphous Al₂O₃, as a mean over its interfaces, is 1.21 eV (127%) under one laboratory's measurement, and has the opposite sign, so which side's band edge is the higher is probably wrong here. Over this study's defects the size checks average 0.02, 0.03 and 0.07 eV at charges 0, ±1 and ±2 (about 9, 3 and 6% of the initial-state changes), though far-reaching forms have none. At ±3 and ±4, where few have one, the correction for the defect's images averages 0.4 eV (25%). No higher charge has one, so those are the least sure. ", "notes": ["With the defect in charge +6, the passivant has left the vacancy's neighbours, and bonds only to O130, O218 and O70; 29 bonds beyond the defect's own atoms have formed or broken, so the changes include a rearrangement of the stack. "], "conventions": "A shift is positive where the binding energy is higher, and counts from a layer's mean line in the clean stack: Ga 2p, In 3d and O 1s from that of the amorphous InGaZnO₄ and O 1s from that of the amorphous Al₂O₃. A mean line is that of the layer's regular inner atoms, with their mean initial state and the mean screening of up to three of them. A shift's initial-state part is that of the core's Kohn–Sham level in the ground state, and its final-state part is the rest, which comes from how the hole is screened. Where both layers have an element, each atom's shift counts from the layer in which it lies. No shift between the two layers is given, since this model's interface dipole is probably far from a real stack's. Each binding energy is calculated as a difference from the same line in a gas, and put on an absolute scale by the measured S 2p₃/₂ at 170.2 eV in H₂S (as given in Jolly, Lawrence Berkeley Laboratory report LBL-2565, 1974) and O 1s at 539.9 eV in H₂O (as given in Huang, J. Chem. Theory Comput., 20, 7990, 2024). A shift uses no measured value. The valence edge of amorphous InGaZnO₄ is its bulk's, at the layer's middle in the clean stack, in each functional's own bands, and a crystal's includes spin–orbit coupling. Its distance from this cell's last filled level is our DFT code's, with r²SCAN's for PBEsol. A measurement from the Fermi level is higher by that level's height over the edge. An IAO charge is an atom's charge in our DFT code's intrinsic atomic orbitals, in HSE06, without the hole. Atoms keep their numbers in the clean stack. A depth counts from the plane that divides two layers, which an interface's own atoms can lie on either side of. Interface 1 is amorphous InGaZnO₄ under amorphous Al₂O₃. Interface 2 is amorphous InGaZnO₄ over amorphous Al₂O₃. Added atoms follow the last. A change is an atom's binding energy with the defect, less its own in the clean stack. Places in Å count from the defect's centre, with z across the layers. In the model of the images the defect is three Gaussian charges of either sign, at that centre and 4 Å above and below it, which add up to its own and are fitted to the far atoms' levels.", "mean_lines_of_the_clean_stack": [{"line": "In 3d", "layer": "amorphous InGaZnO₄", "inner_atoms": 13, "of_which_a_hole_counts_in_the_mean": 3, "shift_eV": "the zero", "In 3d binding energy from the valence edge of amorphous InGaZnO₄, less that of gaseous InCl₃ from the vacuum, eV": {"HSE06": -11.09, "r²SCAN": -10.32, "PBEsol": -10.08}, "standard_deviation_of_their_initial_state_shifts_in_PBEsol_eV": 0.17, "slope_of_the_layer's_initial_state_shifts_along_z_in_PBEsol_eV_per_nm": -0.08, "part of the line that is screening by the other layers, in the continuum model, eV": 0.02}, {"line": "Ga 2p", "layer": "amorphous InGaZnO₄", "inner_atoms": 11, "of_which_a_hole_counts_in_the_mean": 3, "shift_eV": "the zero", "Ga 2p binding energy from the valence edge of amorphous InGaZnO₄, less that of gaseous GaCl₃ from the vacuum, eV": {"HSE06": -11.14, "r²SCAN": -10.37, "PBEsol": -10.1}, "standard_deviation_of_their_initial_state_shifts_in_PBEsol_eV": 0.19, "slope_of_the_layer's_initial_state_shifts_along_z_in_PBEsol_eV_per_nm": -0.08, "part of the line that is screening by the other layers, in the continuum model, eV": 0.04}, {"line": "O 1s", "layer": "amorphous InGaZnO₄", "inner_atoms": 45, "of_which_a_hole_counts_in_the_mean": 3, "shift_eV": "the zero", "O 1s binding energy from the valence edge of amorphous InGaZnO₄, eV": {"HSE06": 527.74, "r²SCAN": 528.57, "PBEsol": 528.93}, "standard_deviation_of_their_initial_state_shifts_in_PBEsol_eV": 0.34, "slope_of_the_layer's_initial_state_shifts_along_z_in_PBEsol_eV_per_nm": -0.08, "part of the line that is screening by the other layers, in the continuum model, eV": 0.02}, {"line": "O 1s", "layer": "amorphous Al₂O₃", "inner_atoms": 40, "of_which_a_hole_counts_in_the_mean": 3, "shift_eV": "the zero", "standard_deviation_of_their_initial_state_shifts_in_PBEsol_eV": 0.42, "slope_of_the_layer's_initial_state_shifts_along_z_in_PBEsol_eV_per_nm": 0.22, "part of the line that is screening by the other layers, in the continuum model, eV": -0.05}], "the_same_atoms_in_the_clean_stack": [{"atom": "Ga8", "place": "1.1 Å into the amorphous InGaZnO₄ from interface 1", "bonds_angstrom": {"O204": 1.801, "O253": 1.831, "O83": 1.84, "O117": 1.851}, "iao_charge": 1.12, "Ga 2p shift, eV": {"HSE06": -0.78, "r²SCAN": -0.74, "PBEsol": -0.66}, "parts_of_PBEsol's_shift_eV": {"initial_state": -0.84, "final_state": 0.18}}, {"atom": "In25", "place": "0.6 Å into the amorphous Al₂O₃ from interface 1", "bonds_angstrom": {"O106": 2.138, "O225": 2.147, "O117": 2.16, "O122": 2.191, "O229": 2.22}, "iao_charge": 1.31, "In 3d shift, eV": {"HSE06": 0.11, "r²SCAN": 0.14, "PBEsol": 0.14}, "parts_of_PBEsol's_shift_eV": {"initial_state": -0.05, "final_state": 0.19}}, {"atom": "O130", "place": "1.9 Å into the amorphous InGaZnO₄ from interface 1", "bonds_angstrom": {"Al149": 1.815, "In31": 2.015, "In40": 2.154}, "bond_angles_degrees": [98, 113, 138], "iao_charge": -0.87, "O 1s shift, eV": {"HSE06": -1.1, "r²SCAN": -1.07, "PBEsol": -1.03}, "parts_of_PBEsol's_shift_eV": {"initial_state": -1.48, "final_state": 0.45}}], "with_the_defect": [{"net_spin_moment_mu_B": 0, "place": "2.5 Å into the amorphous InGaZnO₄ from interface 1", "new_bonds_angstrom": {"Ga8–O61": 1.92, "Ga13–O140": 1.93, "In29–O203": 2.27, "In29–O231": 2.29, "In31–O245": 2.03, "In36–O64": 2.16, "In39–O104": 2.06, "Zn43–O129": 2.0, "Zn53–O74": 1.97, "Zn57–O247": 2.08, "Zn60–O126": 2.02, "O70–S271": 1.55, "O130–S271": 1.51, "O218–S271": 1.54}, "broken_bonds_angstrom": {"Ga3–O74": 2.54, "Ga10–O104": 3.11, "Ga13–O245": 3.53, "In22–O64": 3.47, "In29–O104": 3.24, "In29–O245": 4.33, "In29–O261": 3.02, "In36–O70": 3.71, "In38–O138": 2.7, "In39–O218": 3.11, "In40–O130": 3.44, "Zn43–O70": 3.41, "Zn53–O129": 2.77, "Zn53–O218": 2.35, "Zn57–O140": 3.44, "Zn60–O129": 3.28, "O61–Al184": 2.79, "O130–Al149": 2.62}, "atoms_with_a_hole": [{"atom": "S271", "which": "added", "place": "2.5 Å into the amorphous InGaZnO₄ from interface 1", "bonds_angstrom": {"O130": 1.507, "O218": 1.542, "O70": 1.553}, "bond_angles_degrees": [99, 103, 108], "iao_charge": 1.69, "S 2p₃/₂ binding energy from the valence edge of amorphous InGaZnO₄, eV": {"HSE06": 166.21, "r²SCAN": 166.76, "PBEsol": 166.63}}, {"atom": "Ga8", "which": "3.1 Å from the defect's centre", "place": "0.5 Å into the amorphous InGaZnO₄ from interface 1", "bonds_angstrom": {"O204": 1.794, "O83": 1.808, "O253": 1.82, "O61": 1.919}, "iao_charge": 1.13, "Ga 2p shift, eV": {"HSE06": 1.22, "r²SCAN": 1.19, "PBEsol": 1.18}, "parts_of_PBEsol's_shift_eV": {"initial_state": 1.05, "final_state": 0.13}, "change_eV": {"HSE06": 2.0, "r²SCAN": 1.93, "PBEsol": 1.84}, "parts_of_PBEsol's_change_eV": {"initial_state": 1.89, "final_state": -0.05}}, {"atom": "In25", "which": "3.6 Å from the defect's centre", "place": "0.8 Å into the amorphous Al₂O₃ from interface 1", "bonds_angstrom": {"O106": 2.094, "O122": 2.11, "O225": 2.13, "O229": 2.13}, "iao_charge": 1.35, "In 3d shift, eV": {"HSE06": 1.93, "r²SCAN": 1.88, "PBEsol": 1.78}, "parts_of_PBEsol's_shift_eV": {"initial_state": 1.65, "final_state": 0.13}, "change_eV": {"HSE06": 1.82, "r²SCAN": 1.74, "PBEsol": 1.64}, "parts_of_PBEsol's_change_eV": {"initial_state": 1.7, "final_state": -0.06}}, {"atom": "O130", "which": "bonded to the added S", "place": "2.2 Å into the amorphous InGaZnO₄ from interface 1", "bonds_angstrom": {"S271": 1.507, "In31": 2.205}, "bond_angles_degrees": [100], "iao_charge": -0.79, "O 1s shift, eV": {"HSE06": 2.66, "r²SCAN": 2.63, "PBEsol": 2.45}, "parts_of_PBEsol's_shift_eV": {"initial_state": 1.76, "final_state": 0.69}, "change_eV": {"HSE06": 3.76, "r²SCAN": 3.7, "PBEsol": 3.47}, "parts_of_PBEsol's_change_eV": {"initial_state": 3.24, "final_state": 0.23}}], "near_atoms_angstrom": {"S271": [0.0, 0.0, 0.0], "O130": [-0.14, 1.46, 0.33], "O218": [0.68, -0.12, -1.38], "O70": [-1.49, -0.32, -0.32], "In31": [-2.18, 1.83, -0.43], "O253": [2.89, 0.14, 0.41], "Zn53": [2.52, -1.39, -0.68], "O204": [1.06, 1.03, 2.61], "Ga8": [2.28, -0.18, 2.1], "O102": [-0.8, -3.02, -0.39], "In39": [-1.88, -1.84, -1.78], "In30": [0.69, 1.68, -2.76], "O83": [1.66, -1.87, 2.19], "O78": [1.86, 2.61, -1.31], "O106": [-2.69, 0.72, 2.11], "O206": [-1.17, 2.5, -2.19], "In25": [-1.38, -0.33, 3.36]}, "PBEsol's initial-state changes of the near atoms' lines, with no hole, eV": {"O130 1s": 3.24, "O218 1s": 2.37, "O70 1s": 2.01, "In31 3d": 1.51, "O253 1s": 1.61, "Zn53 2p": 1.68, "O204 1s": 1.88, "Ga8 2p": 1.89, "O102 1s": 0.81, "In39 3d": 0.9, "In30 3d": 1.37, "O83 1s": 1.23, "O78 1s": 1.19, "O106 1s": 1.39, "O206 1s": 0.99, "In25 3d": 1.7}}, {"net_spin_moment_mu_B": 0, "Fermi levels at which our DFT code's HSE06 has it lowest of the charges that stayed at the defect, in eV over the valence edge of amorphous InGaZnO₄ where that layer comes nearest, in a gap of 2.62 eV": [1.87, 2.62], "place": "1.6 Å into the amorphous InGaZnO₄ from interface 1", "new_bonds_angstrom": {"Ga8–S271": 2.25, "In25–S271": 2.55, "In31–S271": 2.6, "In39–S271": 2.77, "O82–Al176": 2.17}, "broken_bonds_angstrom": {"O82–Al149": 2.58}, "atoms_with_a_hole": [{"atom": "S271", "which": "added", "place": "1.6 Å into the amorphous InGaZnO₄ from interface 1", "bonds_angstrom": {"Ga8": 2.253, "In25": 2.547, "In31": 2.604, "In39": 2.769}, "iao_charge": -0.35, "S 2p₃/₂ binding energy from the valence edge of amorphous InGaZnO₄, eV": {"HSE06": 158.9, "r²SCAN": 159.64, "PBEsol": 160.04}}, {"atom": "Ga8", "which": "bonded to the added S", "place": "1.0 Å into the amorphous InGaZnO₄ from interface 1", "bonds_angstrom": {"O204": 1.805, "O83": 1.806, "O253": 1.819, "S271": 2.253}, "iao_charge": 1.0, "Ga 2p shift, eV": {"HSE06": -0.39, "r²SCAN": -0.35, "PBEsol": -0.3}, "parts_of_PBEsol's_shift_eV": {"initial_state": -0.19, "final_state": -0.11}, "change_eV": {"HSE06": 0.39, "r²SCAN": 0.39, "PBEsol": 0.37}, "parts_of_PBEsol's_change_eV": {"initial_state": 0.65, "final_state": -0.28}}, {"atom": "In25", "which": "bonded to the added S", "place": "0.7 Å into the amorphous Al₂O₃ from interface 1", "bonds_angstrom": {"O106": 2.124, "O122": 2.131, "O229": 2.149, "O225": 2.159, "S271": 2.547}, "iao_charge": 1.21, "In 3d shift, eV": {"HSE06": 0.09, "r²SCAN": 0.12, "PBEsol": 0.13}, "parts_of_PBEsol's_shift_eV": {"initial_state": 0.11, "final_state": 0.02}, "change_eV": {"HSE06": -0.02, "r²SCAN": -0.02, "PBEsol": -0.01}, "parts_of_PBEsol's_change_eV": {"initial_state": 0.16, "final_state": -0.17}}, {"atom": "O130", "which": "3.1 Å from the defect's centre", "place": "2.0 Å into the amorphous InGaZnO₄ from interface 1", "bonds_angstrom": {"Al149": 1.769, "In31": 2.017, "In40": 2.145}, "bond_angles_degrees": [99, 114, 136], "iao_charge": -0.89, "O 1s shift, eV": {"HSE06": -0.82, "r²SCAN": -0.79, "PBEsol": -0.77}, "parts_of_PBEsol's_shift_eV": {"initial_state": -1.26, "final_state": 0.49}, "change_eV": {"HSE06": 0.28, "r²SCAN": 0.28, "PBEsol": 0.26}, "parts_of_PBEsol's_change_eV": {"initial_state": 0.21, "final_state": 0.05}}], "near_atoms_angstrom": {"S271": [0.0, 0.0, 0.0], "Ga8": [2.13, 0.41, 0.6], "In25": [-0.86, 0.12, 2.39], "In31": [-0.95, 2.19, -1.04], "In39": [-0.75, -2.51], "O102": [-0.44, -2.59, -1.27], "O225": [-0.63, -2.01, 2.13], "Ga7": [-0.31, -2.93, 0.57], "O70": [-2.08, 0.76, -2.07], "O106": [-2.34, 1.31, 1.43], "O130": [0.81, 2.92, -0.39], "O204": [1.92, 1.74, 1.8], "O83": [2.59, -1.12, 1.45], "O218": [0.87, 0.19, -3.13], "O253": [3.22, 0.54, -0.85], "Zn53": [2.54, -0.33, -2.4], "Al149": [0.9, 3.12, 1.37]}, "PBEsol's initial-state changes of the near atoms' lines, with no hole, eV": {"Ga8 2p": 0.65, "In25 3d": 0.16, "In31 3d": 0.2, "In39 3d": 0.12, "O102 1s": -0.17, "O225 1s": -0.08, "Ga7 2p": 0.12, "O70 1s": -0.07, "O106 1s": -0.16, "O130 1s": 0.21, "O204 1s": 0.51, "O83 1s": 0.16, "O218 1s": 0.04, "O253 1s": 0.18, "Zn53 2p": 0.11, "Al149 2p": 0.12}}], "agreement_of_the_functionals_on_the_changes": {"margin": 0.1, "all methods": {"on_each_atom's_sign": {"agree": 5, "disagree": 0, "too_close_to_tell": 1}, "on_each_pair's_order": {"agree": 15, "disagree": 0}}, "r²SCAN against HSE06": {"on_each_atom's_sign": {"agree": 5, "disagree": 0, "too_close_to_tell": 1}, "on_each_pair's_order": {"agree": 15, "disagree": 0}, "mean_difference": -0.035, "mean_absolute_difference_as_percent_of_the_mean_size": 2.5, "mean_absolute_difference_in_changes_between_atoms_as_percent_of_their_mean_size": 2.6}, "PBEsol against HSE06": {"on_each_atom's_sign": {"agree": 5, "disagree": 0, "too_close_to_tell": 1}, "on_each_pair's_order": {"agree": 15, "disagree": 0}, "mean_difference": -0.11, "mean_absolute_difference_as_percent_of_the_mean_size": 8.2, "mean_absolute_difference_in_changes_between_atoms_as_percent_of_their_mean_size": 8.3}}, "median minutes for one hole on 32 CPUs, with each functional starting from the last one's orbitals": {"PBEsol": 6.6, "r²SCAN": 5.7, "HSE06": 56.5}, "run_times": ["single points of the ground state in VASP, in PBEsol, then r²SCAN, then HSE06, 3 runs (270 atoms): 5,835 to 7,811 s each on 32 vCPUs (AMD EPYC, Intel Xeon).", "single points with a core hole in VASP, in PBEsol, then r²SCAN, then HSE06, 23 runs (270 atoms): 2,049 to 6,233 s each on 32 vCPUs (AMD EPYC, Intel Xeon)."]}